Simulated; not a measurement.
{"formula": "K2MnBr4Cl2", "space_group": "I4/mmm", "property": "band gap", "method": {"name": "HSE06, without phonons or spin–orbit coupling", "program": "dft", "known_error": "In our tests on 44 magnetic insulators of 3d metals, HSE06 missed the measured gap, mostly an edge of absorption, by 0.7 eV on average, and was usually too wide."}, "notes": ["Whether the gap is direct is judged in the zone of the magnetic cell, which is twice as large as the crystal's primitive cell and folds its bands.", "HSE06 can hold up moments and open a false gap in a compound that is really a metal, as many with one d electron or a mixed valence are.", "The remaining notes are on the crystal's structure and ground state.", "r²SCAN+U+rVV10 can choose the wrong magnetic order, or give one to a crystal that really has none."], "values": {"band_gap_eV": 1.09, "gap_type": "indirect", "least_direct_gap_eV": 1.13, "sizes_of_the_largest_moments_within_atomic_spheres_μB": {"Mn": 3.35}}, "structure": {"cell": {"a": 7.135, "c": 9.785}, "sites": [["K", "4d", 0, 0.5, 0.25], ["Mn", "2a", 0, 0, 0], ["Br", "8h", 0.2449, 0.2449, 0], ["Cl", "4e", 0, 0, 0.2331]], "relaxed_in": "r²SCAN+U+rVV10 (U = 1.7 eV on Mn)", "starting_structure": "a calculated one from the Alexandria database"}, "ground_state": {"method": "r²SCAN+U+rVV10", "program": "dft", "energy_above_hull_meV_per_atom": 62, "band_gap_eV": 0.36, "magnetic_order": "antiferromagnetic"}, "run_times": {"this_property": ["HSE06 single point with band energies (18 atoms, 16 k-points, bands at 3 k-points, spin-polarised): 34 s on 16 vCPUs (Intel Xeon)."]}}